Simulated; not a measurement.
{"material": "amorphous HfAl₂O₅", "defect": "S in place of O", "method": "These results are calculated by density functional theory, in the hybrid HSE06 unless a key names another functional. The film is modelled by 6 periodic cells, with no surface, which were chosen from 8 for a low energy and a wide gap. First the learned potential PET-MAD-S 1.6 quenched them from the melt at about 70 K/ps, with springs to keep hot anions from pairing. r²SCAN then aged each by keeping whichever of over 100 local disturbances lowered it, and r²SCAN+rVV10 relaxed it to zero stress. Plain r²SCAN then relaxed its atoms once more. Each site is a random O atom of a cell. The film only relaxes about the defect, and isn't melted or annealed with it, so an impurity that was there during growth may be bonded otherwise. Our plane-wave PAW DFT code relaxed each charge at fixed volume and spin, first in r²SCAN (500 eV) from distorted starts and from the neighbouring charges' structures, and then in HSE06 (450 eV) from the best of those, at the k-point (¼, ¼, ¼), with Γ too for the band edges. Spin–orbit coupling and zero-point motion are left out. Charged cells have Kumagai and Oba's correction, and vertical levels that of Gake et al., both in our own code, with the film's dielectric constants from perturbation theory in r²SCAN, at Γ in one to three of its cells.", "known_error": "In our tests, mostly on vacancies, H and main-group guests in oxides and nitrides, a site's thermodynamic level in HSE06 moved by 0.05 eV in VASP at the same structures (root mean square), by 0.2 in a cell four times as large, and by 0.2 with 60% more starts, which moved a mean of six sites by 0.1. Most hardly moved, and a few by 1 eV or more. Those starts moved HSE06's vertical levels by 0.4 eV, and formation energies in both HSE06 and r²SCAN by 0.2, apart from two sites in Si₃N₄. Where we compared them, HSE06's gaps of such cells lay from about 1.5 eV under measured ones (SiO₂ and AlN) to about 1 over (Nb₂O₅), so whether a level near an edge is in a real film's gap isn't settled.", "check_against_measurements": "In HSE06, eleven vertical levels in amorphous oxides were 0.9 eV from measured absorption, photoemission and detrapping energies (root mean square), which misses our bar of 0.6, though an absorption also has the attraction that these leave out. The error in a change was 1.2 eV, against 2.1 for predicting none. HSE06's thermodynamic levels in two silicate glasses failed against redox potentials in melts: under 80% of pairs were in order, and changes were worse than predicting none. A melt compensates each charge and these cells don't, and the errors follow the defect's charge, by about 1 eV for each unit.", "definitions": "A level is the Fermi level at which two relaxed charges are equal in energy, whatever barrier lies between them. A vertical level keeps the atoms of its first charge, and has no attraction between electron and hole. Each method's edges are its own highest filled and lowest empty levels of the same cell with nothing added. They can be tail states, and they and the film's own traps can lie on the miscoordinated atoms that a fast quench leaves. U is the level at which a charge gains an electron less that at which it loses one. It is given only at sites where every carrier is on or beside the defect, so its mean needn't be the difference of the mean levels. A carrier counts as spread if under about half of it lies in a sphere of 15 atoms' volume. So small a cell can't hold a shallow, hydrogen-like state. A state with no unpaired electron is spin-restricted. Each method has its own state of each charge, which is the lowest that it found, except that one with a spread carrier has to be 0.7 eV lower to count, and one with a carrier trapped elsewhere 0.5 eV. Charges that weren't tried can be lower, as the film itself can trap further carriers. A bond is any contact within 0.45 Å of the covalent radii's sum that no third atom bridges at over 80°. Formation energies have the Fermi level at the method's own valence edge, and exchange atoms with orthorhombic S₈ and O₂ molecules. They leave out what the glass itself gained, where undoing the defect shows a gain. An atom's spin or share is that in its Voronoi cell.", "charges_tried": ["+2", "+1", "0", "−1"], "site": "3 of 6", "place_angstrom": [1.8, 4.37, 8.51], "bonds_of_the_O_that_was_there_in_r2scan": "Al at 1.80, Al at 1.87, Hf at 2.04 Å", "the_host_cells_atoms_by_number_of_bonds_in_r2scan": {"Al": {"4": 9, "5": 15, "6": 4}, "Hf": {"6": 4, "7": 8, "8": 2}, "O": {"2": 1, "3": 47, "4": 22}}, "structure_before_relaxing_made_from_the_r2scan_host": {"lattice_angstrom": [[10.481, 0.263, -0.038], [0.264, 10.59, -0.136], [-0.039, -0.135, 10.837]], "positions_angstrom": {"Al1": [2.54, 3.18, 4.39], "Al2": [7.61, 3.88, 3.61], "Al3": [4.09, 4.8, 6.17], "Al4": [2.14, 8.14, 10.09], "Al5": [4.67, 5.15, 3.28], "Al6": [9.76, 1.92, 10.57], "Al7": [1.59, 0.49, 8.94], "Al8": [3.72, 10.26, 3.5], "Al9": [9.7, 6.68, 6.04], "Al10": [6.31, 9.16, 2.06], "Al11": [3.95, 3.42, 10.56], "Al12": [9.69, 4.06, 1.84], "Al13": [10.24, 7.91, 8.89], "Al14": [7.59, 6.3, 1.47], "Al15": [4.96, 1.39, 8.42], "Al16": [0.6, 8.87, 3.81], "Al17": [2.54, 2.82, 7.79], "Al18": [7.03, 5.8, 5.54], "Al19": [2.71, 5.88, 8.88], "Al20": [3.35, 7.82, 2.44], "Al21": [9.65, 8.5, 0.91], "Al22": [8.26, 8.24, 3.76], "Al23": [1.1, 8.61, 6.72], "Al24": [0.82, 0.79, 4.53], "Al25": [1.73, 5.48, 1.15], "Al26": [1.81, 6.0, 4.28], "Al27": [3.59, 10.35, 6.35], "Al28": [10.05, 3.88, 5.13], "Hf29": [7.59, 8.49, 7.12], "Hf30": [4.67, 6.72, 10.85], "Hf31": [1.92, 1.95, 1.38], "Hf32": [9.55, 1.03, 7.12], "Hf33": [7.17, 3.52, 10.49], "Hf34": [4.58, 7.74, 7.24], "Hf35": [7.5, 0.05, 9.79], "Hf36": [8.48, 0.85, 2.29], "Hf37": [7.74, 6.49, 9.3], "Hf38": [5.11, 1.92, 2.23], "Hf39": [4.42, 10.18, 0.06], "Hf40": [10.28, 4.29, 8.42], "Hf41": [7.05, 3.12, 7.06], "Hf42": [6.4, 0.3, 5.38], "O43": [5.92, 7.19, 5.9], "O44": [7.96, 4.56, 1.71], "O45": [9.86, 8.2, 7.03], "O46": [2.31, 8.97, 3.36], "O47": [3.54, 5.99, 7.27], "O48": [9.78, 6.16, 9.02], "O49": [5.51, 3.45, 0.78], "O50": [1.46, 7.47, 8.39], "O51": [10.19, 2.38, 1.48], "O52": [0.83, 7.2, 5.14], "O53": [5.82, 8.59, 0.39], "O54": [3.98, 3.45, 3.28], "O55": [5.61, 10.54, 9.31], "O56": [8.08, 6.46, 7.06], "O57": [5.83, 0.27, 1.38], "O58": [9.23, 0.88, 9.25], "O59": [10.29, 5.06, 6.48], "O60": [0.83, 10.07, 7.77], "O61": [8.57, 6.69, 4.64], "O62": [2.51, 3.87, 0.84], "O63": [0.13, 5.12, 1.5], "O64": [9.0, 2.91, 7.6], "O65": [8.76, 10.03, 0.68], "O66": [7.3, 4.57, 8.74], "O67": [1.02, 1.2, 10.51], "O68": [7.99, 1.82, 0.42], "O69": [9.35, 3.62, 10.21], "O70": [10.23, 0.31, 3.19], "O71": [5.78, 4.56, 6.37], "O72": [2.15, 6.3, 10.61], "O73": [7.14, 7.6, 2.54], "O74": [0.38, 8.28, 10.57], "O75": [5.58, 1.7, 6.75], "O76": [7.02, 2.29, 3.01], "O77": [7.91, 10.47, 7.52], "O78": [7.94, 1.5, 5.73], "O79": [4.77, 8.89, 3.0], "O80": [2.9, 8.75, 6.54], "O81": [3.98, 2.82, 8.86], "O82": [4.47, 6.33, 1.99], "O83": [0.94, 2.09, 8.15], "O84": [2.09, 6.49, 2.61], "O85": [7.81, 9.14, 5.25], "O86": [3.59, 5.64, 4.64], "O87": [0.47, 9.8, 5.34], "O88": [3.74, 1.65, 11.16], "O89": [6.23, 7.64, 8.49], "O90": [0.09, 1.95, 5.62], "O91": [8.02, 4.15, 5.43], "O92": [2.73, 9.84, 9.73], "O93": [4.16, 5.06, 9.86], "O94": [9.83, 8.37, 2.75], "O95": [8.5, 8.55, 9.11], "O96": [3.12, 0.86, 7.83], "O97": [5.28, 9.72, 6.41], "O98": [4.96, 0.77, 4.01], "O99": [6.61, 2.11, 9.07], "O100": [3.21, 0.46, 2.07], "O101": [6.57, 5.88, 0.04], "O102": [3.09, 3.32, 6.12], "O103": [1.64, 2.03, 3.42], "O104": [3.3, 8.44, 0.77], "O105": [1.22, 4.37, 4.44], "O106": [2.6, 0.41, 5.05], "O107": [7.59, 10.04, 3.11], "O108": [8.67, 7.14, 0.4], "O109": [3.78, 7.56, 9.22], "O110": [6.33, 5.11, 3.8], "O111": [9.38, 3.67, 3.52], "S112": [1.8, 4.37, 8.51]}}, "gap_in_hse06_ev": 5.73, "gap_in_r2scan_ev": 4.53, "levels": [{"charges": "+2/+1", "above_valence_edge_in_hse06_ev": 2.46, "below_conduction_edge_in_hse06_ev": 3.27, "above_valence_edge_in_r2scan_ev": 1.44}, {"charges": "+1/0", "above_valence_edge_in_hse06_ev": 1.31, "below_conduction_edge_in_hse06_ev": 4.42, "above_valence_edge_in_r2scan_ev": 0.53}, {"charges": "0/−1", "above_valence_edge_in_hse06_ev": 5.05, "below_conduction_edge_in_hse06_ev": 0.68, "above_valence_edge_in_r2scan_ev": 4.13, "notes_on_hse06": ["Here a carrier lies mainly on the film's atoms beyond the defect's first neighbours at charge −1, in a trap that the film has anyway or that the defect made."]}, {"charges": "+2/0", "above_valence_edge_in_hse06_ev": 1.89, "below_conduction_edge_in_hse06_ev": 3.84, "above_valence_edge_in_r2scan_ev": 0.99}], "vertical_levels": [{"from_charge": "+2", "to_charge": "+1", "above_valence_edge_in_hse06_ev": 5.15, "below_conduction_edge_in_hse06_ev": 0.58}, {"from_charge": "+1", "to_charge": "0", "above_valence_edge_in_hse06_ev": 2.8, "below_conduction_edge_in_hse06_ev": 2.93}, {"from_charge": "0", "to_charge": "+1", "above_valence_edge_in_hse06_ev": -0.27, "below_conduction_edge_in_hse06_ev": 6.0, "notes_on_hse06": ["Here it lies within the valence band."]}], "u_by_charge_in_hse06_ev": {"+1": -1.15}, "states_in_hse06": [{"charge": "+2", "unpaired_electrons": 0, "carriers": "on or beside the defect", "lowest_of_the_charges_tried_at_fermi_levels": "below 1.89 eV", "formation_energy_in_r2scan_ev": 2.21, "correction_included_in_hse06_ev": 0.72, "bonds_of_the_added_S": "O at 1.67, Al at 2.49, Hf at 2.54 Å", "new_bonds_between_anions": ["O83–S112 at 1.67 Å"], "unpaired_electrons_tried_in_either_method": [0, 2], "starts": {"HSE06": 1, "r²SCAN": 16}, "largest_force_ev_per_angstrom": 0.021, "relaxed_positions_of_atoms_that_moved_over_0.15_angstrom": {"Al1": [2.79, 3.22, 4.47], "Al3": [3.92, 3.81, 7.33], "Al5": [4.72, 5.33, 3.53], "Al6": [9.67, 1.87, 10.71], "Al7": [1.1, 0.26, 9.28], "Al9": [9.74, 6.83, 6.09], "Al11": [4.17, 3.2, 10.43], "Al12": [9.85, 4.15, 2.09], "Al13": [10.12, 8.07, 8.81], "Al14": [8.07, 6.25, 1.5], "Al15": [5.12, 1.22, 8.21], "Al16": [0.61, 9.03, 3.6], "Al17": [2.15, 1.4, 6.88], "Al18": [7.22, 5.97, 5.34], "Al19": [2.66, 5.59, 9.27], "Al21": [9.59, 8.64, 0.83], "Al23": [1.23, 8.53, 6.68], "Al24": [0.95, 0.69, 4.58], "Al25": [1.16, 5.67, 1.41], "Al26": [1.95, 6.07, 4.49], "Al27": [3.92, 9.86, 6.38], "Al28": [10.47, 3.87, 5.23], "Hf29": [7.25, 8.57, 6.99], "Hf30": [4.76, 6.62, 10.99], "Hf31": [1.65, 1.91, 1.65], "Hf32": [9.41, 0.77, 6.9], "Hf34": [4.46, 6.74, 7.0], "Hf37": [7.63, 6.68, 9.29], "Hf40": [9.74, 4.41, 8.41], "Hf41": [6.99, 3.32, 7.17], "Hf42": [6.56, 0.36, 5.13], "O44": [8.0, 4.41, 1.79], "O45": [9.85, 8.46, 7.03], "O47": [3.01, 5.3, 7.57], "O48": [9.68, 6.33, 8.94], "O49": [5.62, 3.2, 0.67], "O50": [1.35, 7.76, 8.37], "O51": [9.92, 2.39, 1.67], "O52": [0.9, 7.12, 5.41], "O54": [4.13, 3.62, 3.4], "O56": [8.08, 6.63, 6.97], "O57": [5.68, 0.27, 1.36], "O58": [9.54, 0.74, 9.21], "O60": [1.23, 10.42, 7.41], "O61": [8.72, 6.72, 4.58], "O62": [1.21, 3.91, 1.72], "O63": [-0.57, 5.65, 1.8], "O64": [9.01, 2.74, 7.42], "O66": [7.63, 4.63, 8.74], "O67": [0.82, 0.92, 10.88], "O70": [10.44, 0.42, 3.1], "O71": [5.41, 4.68, 7.0], "O72": [1.64, 6.05, 10.65], "O73": [7.28, 7.58, 2.45], "O74": [0.32, 8.4, 10.49], "O75": [5.84, 1.79, 6.6], "O78": [8.38, 1.18, 5.22], "O80": [3.16, 8.32, 6.55], "O81": [4.3, 2.76, 8.73], "O83": [1.5, 2.01, 8.51], "O84": [1.94, 6.55, 2.76], "O86": [3.68, 5.98, 4.84], "O88": [3.35, 2.16, 11.52], "O89": [5.96, 7.38, 8.35], "O90": [0.54, 1.9, 5.86], "O91": [7.65, 4.18, 5.51], "O93": [4.01, 4.89, 10.24], "O94": [9.83, 8.52, 2.65], "O95": [8.26, 8.66, 8.99], "O96": [3.54, 0.56, 7.65], "O97": [5.65, 9.73, 6.24], "O99": [6.79, 2.13, 9.04], "O102": [3.07, 2.82, 6.17], "O103": [1.9, 1.92, 3.67], "O104": [3.24, 8.26, 0.73], "O105": [1.47, 4.38, 4.6], "O106": [2.65, 0.16, 5.29], "O108": [8.55, 7.38, 0.23], "O109": [3.61, 7.14, 9.31], "O110": [6.43, 5.24, 3.79], "O111": [9.45, 3.79, 3.8], "S112": [1.49, 3.41, 9.43]}}, {"charge": "+1", "unpaired_electrons": 1, "carriers": "on or beside the defect", "formation_energy_in_r2scan_ev": 3.66, "correction_included_in_hse06_ev": 0.2, "bonds_of_the_added_S": "Al at 2.30, Al at 2.35, Hf at 2.57 Å", "atoms_with_most_spin": [{"atom": "S112", "spin": 0.78}, {"atom": "O59", "spin": 0.11, "from_the_added_atom_angstrom": 2.6, "bonds": "Al at 1.78, Al at 1.82, Hf at 2.13 Å"}], "unpaired_electrons_tried_in_either_method": [1], "starts": {"HSE06": 1, "r²SCAN": 19}, "largest_force_ev_per_angstrom": 0.045, "relaxed_positions_of_atoms_that_moved_over_0.15_angstrom": {"Al6": [9.74, 2.05, 10.45], "Al7": [1.46, 0.26, 8.96], "Al13": [10.29, 8.16, 8.95], "Al14": [7.45, 6.25, 1.78], "Al17": [2.5, 2.4, 7.6], "Al19": [2.79, 6.01, 8.92], "Al21": [9.68, 8.56, 1.05], "Hf29": [7.74, 8.39, 7.13], "Hf30": [4.58, 6.67, 10.98], "Hf37": [7.63, 6.88, 9.79], "Hf40": [9.31, 4.77, 8.28], "Hf41": [6.99, 2.89, 6.84], "Hf42": [6.36, 0.17, 5.31], "O43": [6.04, 7.1, 5.97], "O48": [9.57, 6.5, 9.26], "O50": [1.48, 7.36, 8.53], "O56": [8.22, 6.24, 6.99], "O60": [0.58, 9.66, 8.09], "O66": [7.38, 4.96, 8.99], "O67": [1.01, 1.33, 10.34], "O69": [9.23, 3.71, 10.18], "O71": [5.78, 4.44, 6.28], "O72": [2.29, 6.31, 10.72], "O73": [7.02, 7.65, 2.72], "O74": [0.42, 8.29, 10.72], "O75": [5.5, 1.53, 6.7], "O81": [3.82, 2.77, 8.78], "O83": [0.97, 1.48, 7.75], "O89": [6.31, 7.77, 8.47], "O95": [8.53, 8.73, 9.24], "O96": [3.23, 0.67, 7.86], "O97": [5.23, 9.58, 6.26], "O99": [6.5, 2.36, 8.93], "O101": [6.48, 5.92, 0.3], "O108": [8.57, 7.24, 0.77], "S112": [1.38, 4.23, 8.56]}}, {"charge": "0", "unpaired_electrons": 0, "lowest_of_the_charges_tried_at_fermi_levels": "above 1.89 eV and below 5.05 eV", "formation_energy_in_r2scan_ev": 4.19, "bonds_of_the_added_S": "Al at 2.33, Al at 2.37, Hf at 2.44 Å", "unpaired_electrons_tried_in_either_method": [0], "starts": {"HSE06": 1, "r²SCAN": 16}, "largest_force_ev_per_angstrom": 0.035, "relaxed_positions_of_atoms_that_moved_over_0.15_angstrom": {"Al1": [2.76, 3.29, 4.35], "Al2": [7.65, 4.01, 3.72], "Al3": [4.05, 4.04, 7.16], "Al5": [4.67, 5.32, 3.34], "Al6": [9.56, 1.8, 10.86], "Al7": [0.73, -0.08, 9.4], "Al9": [9.35, 6.46, 6.16], "Al11": [4.09, 3.29, 10.26], "Al12": [9.86, 4.12, 2.01], "Al13": [10.12, 8.1, 8.68], "Al14": [8.1, 6.3, 1.43], "Al15": [5.09, 1.28, 8.15], "Al16": [0.74, 8.88, 3.87], "Al17": [2.02, 2.0, 7.19], "Al18": [6.74, 5.75, 5.6], "Al19": [2.43, 5.78, 9.06], "Al21": [9.66, 8.73, 0.91], "Al22": [8.39, 8.0, 3.76], "Al23": [1.1, 8.35, 6.68], "Al24": [1.1, 0.75, 4.63], "Al25": [1.17, 5.68, 1.3], "Al26": [1.96, 6.14, 4.3], "Al27": [3.79, 10.11, 6.38], "Al28": [10.49, 3.9, 5.15], "Hf29": [7.2, 8.58, 6.99], "Hf31": [1.77, 1.94, 1.48], "Hf32": [9.55, 0.74, 6.99], "Hf33": [7.22, 3.56, 10.68], "Hf34": [4.35, 7.12, 7.18], "Hf35": [7.29, 0.21, 10.15], "Hf36": [8.66, 0.94, 2.78], "Hf37": [7.66, 6.68, 9.31], "Hf38": [5.24, 1.96, 2.3], "Hf40": [9.77, 4.3, 8.51], "Hf41": [7.01, 3.28, 7.26], "Hf42": [6.65, 0.29, 5.18], "O43": [5.81, 7.28, 5.85], "O45": [9.84, 7.94, 6.83], "O47": [3.18, 5.52, 7.42], "O48": [9.63, 6.24, 8.95], "O49": [5.47, 3.34, 0.65], "O50": [1.36, 7.25, 8.38], "O51": [9.98, 2.34, 1.77], "O52": [1.06, 7.42, 5.04], "O54": [4.08, 3.6, 3.19], "O56": [7.8, 6.46, 7.04], "O57": [5.77, 0.42, 1.09], "O58": [9.16, 0.72, 9.46], "O59": [10.17, 4.96, 6.52], "O60": [0.31, 9.43, 8.02], "O61": [8.58, 6.46, 4.59], "O62": [1.24, 3.91, 1.52], "O63": [-0.55, 5.63, 1.72], "O64": [8.95, 2.7, 7.47], "O65": [8.82, 10.25, 0.89], "O66": [7.58, 4.55, 8.85], "O67": [0.72, 0.88, 10.88], "O68": [7.85, 1.9, 0.62], "O69": [9.37, 3.52, 10.38], "O70": [10.55, 0.31, 3.3], "O71": [5.58, 4.79, 6.75], "O72": [1.7, 6.23, 10.66], "O73": [7.32, 7.58, 2.43], "O74": [0.32, 8.49, 10.47], "O75": [5.91, 1.77, 6.59], "O76": [7.02, 2.39, 3.17], "O77": [7.96, 10.51, 7.07], "O78": [8.52, 1.07, 4.98], "O80": [3.0, 8.58, 6.7], "O81": [4.56, 3.0, 8.54], "O83": [0.81, 1.08, 8.05], "O85": [7.79, 8.95, 5.1], "O86": [3.66, 6.01, 4.6], "O87": [0.62, 9.87, 5.52], "O88": [3.29, 1.94, 11.0], "O89": [5.93, 7.42, 8.49], "O90": [0.63, 2.05, 5.8], "O91": [7.66, 4.09, 5.56], "O92": [2.58, 9.75, 9.67], "O93": [3.92, 5.0, 10.1], "O95": [8.26, 8.64, 8.88], "O96": [3.4, 0.88, 7.6], "O97": [5.53, 9.79, 6.39], "O99": [6.76, 2.03, 9.17], "O100": [3.29, 0.5, 1.95], "O101": [6.72, 5.88, 0.09], "O102": [3.11, 3.03, 6.07], "O103": [1.87, 2.0, 3.55], "O105": [1.43, 4.47, 4.49], "O106": [2.76, 0.18, 5.09], "O107": [7.42, 10.18, 3.04], "O108": [8.61, 7.5, 0.23], "O109": [3.61, 7.29, 9.24], "O111": [9.46, 3.83, 3.75], "S112": [1.65, 3.58, 8.92]}}, {"charge": "−1", "unpaired_electrons": 1, "carriers": "some trapped elsewhere in the film", "lowest_of_the_charges_tried_at_fermi_levels": "above 5.05 eV", "formation_energy_in_r2scan_ev": 8.31, "correction_included_in_hse06_ev": -0.01, "bonds_of_the_added_S": "Al at 2.34, Al at 2.38, Hf at 2.45 Å", "atoms_with_most_spin": [{"atom": "Hf38", "spin": 0.33, "from_the_added_atom_angstrom": 5.6, "bonds": "O at 2.06, O at 2.10, O at 2.13, O at 2.22, O at 2.28, O at 2.31, O at 2.82 Å"}, {"atom": "Hf31", "spin": 0.29, "from_the_added_atom_angstrom": 3.8, "bonds": "O at 2.02, O at 2.05, O at 2.07, O at 2.13, O at 2.22, O at 2.40 Å"}], "other_minima": [{"uncorrected_energy_over_this_in_hse06_ev": 0.14, "unpaired_electrons": 1}, {"uncorrected_energy_over_this_in_hse06_ev": 0.18, "unpaired_electrons": 1}], "unpaired_electrons_tried_in_either_method": [1], "starts": {"HSE06": 3, "r²SCAN": 18}, "largest_force_ev_per_angstrom": 0.034, "relaxed_positions_of_atoms_that_moved_over_0.15_angstrom": {"Al1": [2.78, 3.27, 4.34], "Al3": [4.09, 4.03, 7.12], "Al4": [2.07, 7.99, 10.06], "Al5": [4.7, 5.39, 3.43], "Al6": [9.62, 1.82, 10.85], "Al7": [0.77, -0.05, 9.37], "Al9": [9.38, 6.51, 6.14], "Al11": [4.11, 3.2, 10.21], "Al12": [9.88, 4.12, 1.99], "Al13": [10.13, 8.1, 8.7], "Al14": [8.09, 6.29, 1.44], "Al15": [5.13, 1.27, 8.11], "Al17": [2.05, 2.0, 7.16], "Al18": [6.84, 5.82, 5.55], "Al19": [2.47, 5.75, 9.06], "Al21": [9.66, 8.71, 0.91], "Al22": [8.33, 8.1, 3.73], "Al23": [1.11, 8.36, 6.7], "Al24": [1.09, 0.75, 4.61], "Al25": [1.19, 5.68, 1.3], "Al26": [1.98, 6.16, 4.31], "Al27": [3.8, 10.11, 6.37], "Al28": [10.51, 3.93, 5.13], "Hf29": [7.2, 8.62, 7.0], "Hf32": [9.54, 0.75, 6.96], "Hf33": [7.23, 3.55, 10.68], "Hf34": [4.38, 7.07, 7.1], "Hf35": [7.35, 0.19, 10.1], "Hf36": [8.62, 0.96, 2.72], "Hf37": [7.64, 6.7, 9.3], "Hf39": [4.31, 10.22, -0.12], "Hf40": [9.77, 4.33, 8.5], "Hf41": [7.02, 3.32, 7.24], "Hf42": [6.65, 0.34, 5.14], "O43": [5.86, 7.32, 5.81], "O45": [9.85, 7.97, 6.85], "O47": [3.18, 5.48, 7.4], "O48": [9.62, 6.26, 8.96], "O49": [5.47, 3.29, 0.62], "O50": [1.37, 7.23, 8.38], "O51": [10.02, 2.34, 1.77], "O52": [1.04, 7.42, 5.04], "O54": [4.18, 3.69, 3.38], "O55": [5.63, 10.52, 9.16], "O56": [7.84, 6.48, 7.04], "O57": [5.8, 0.33, 1.09], "O58": [9.22, 0.74, 9.46], "O60": [0.33, 9.43, 8.03], "O62": [1.27, 3.92, 1.5], "O63": [-0.54, 5.63, 1.71], "O64": [8.96, 2.73, 7.46], "O65": [8.83, 10.24, 0.86], "O66": [7.58, 4.57, 8.84], "O67": [0.8, 0.95, 10.83], "O68": [7.9, 1.89, 0.61], "O69": [9.38, 3.53, 10.37], "O70": [10.5, 0.31, 3.31], "O71": [5.59, 4.84, 6.71], "O72": [1.73, 6.21, 10.66], "O73": [7.3, 7.6, 2.4], "O74": [0.33, 8.45, 10.47], "O75": [5.93, 1.81, 6.55], "O76": [7.02, 2.36, 3.18], "O77": [7.96, 10.55, 7.14], "O78": [8.52, 1.09, 5.0], "O79": [4.83, 8.88, 2.85], "O80": [3.03, 8.56, 6.68], "O81": [4.62, 3.01, 8.48], "O83": [0.84, 1.07, 7.99], "O85": [7.82, 9.02, 5.13], "O86": [3.69, 6.16, 4.65], "O87": [0.63, 9.87, 5.52], "O88": [3.44, 1.65, 10.72], "O89": [5.94, 7.44, 8.42], "O90": [0.65, 2.07, 5.76], "O91": [7.68, 4.11, 5.54], "O92": [2.58, 9.7, 9.61], "O93": [3.92, 4.93, 10.1], "O95": [8.27, 8.66, 8.9], "O96": [3.43, 0.88, 7.58], "O97": [5.55, 9.84, 6.35], "O99": [6.79, 2.04, 9.16], "O100": [3.32, 0.45, 1.92], "O102": [3.13, 3.02, 6.06], "O103": [1.9, 1.99, 3.52], "O105": [1.48, 4.49, 4.49], "O106": [2.76, 0.18, 5.09], "O107": [7.46, 10.13, 3.04], "O108": [8.6, 7.49, 0.23], "O109": [3.63, 7.24, 9.22], "O110": [6.36, 5.25, 3.86], "O111": [9.47, 3.87, 3.74], "S112": [1.66, 3.56, 8.91]}}]}